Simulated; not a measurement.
{"formula": "RbNaAl2Si2", "space_group": "P4mm", "property": "band gap", "method": {"name": "HSE06, without phonons or spin–orbit coupling", "program": "dft", "known_error": "In our tests HSE06 closed several narrow gaps, of up to 0.3 eV, and an optical one of 0.75 eV. A zero can also be false where the real crystal has a lower symmetry."}, "structure": {"cell": {"a": 4.167, "c": 8.692}, "sites": [["Rb", "1a", 0, 0, 0], ["Na", "1b", 0.5, 0.5, 0.3405], ["Al", "2c", 0.5, 0, 0.6226], ["Si", "1a", 0, 0, 0.4444], ["Si", "1b", 0.5, 0.5, 0.7919]], "relaxed_in": "r²SCAN", "starting_structure": "a calculated one from the Open Quantum Materials Database"}, "values": {"band_gap_eV": 0.0}, "ground_state": {"method": "r²SCAN", "program": "dft", "energy_above_hull_meV_per_atom": 14, "band_gap_eV": 0.0, "magnetic_order": "none"}, "notes_on_the_results": {"notes": ["The valence and conduction bands overlap, by at least 0.17 eV."]}, "run_times": {"this_property": ["HSE06 single point with band energies (6 atoms, 147 k-points, bands at 6 k-points): 12 s on 16 vCPUs (Intel Xeon)."]}}